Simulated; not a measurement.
{"series": "Core levels after adsorption of the monoaminosilanes on bare monoclinic ZrO₂(-111)", "what_changes": "the amino group", "about": "These values are gathered from the members' own records, and the series may have further members that aren't given here. A pair of members is compared in the methods that have both. The methods disagree on it if two put it in opposite orders, each by more than any stated margin, and it's otherwise too close to tell if one is within that margin. Signs are counted likewise. A percentage is null where the mean size is within the margin. Agreement between methods doesn't show that they're right.", "quantities": [{"quantity": "Si 2p3/2 binding energy from the clean face's vacuum level, in eV", "methods_and_checks": ["Plane-wave PAW DFT in VASP 6.6.1, as the difference of total energies with and without a core hole, corrected on a surface for the hole's periodic images. Each functional takes the same structure, which r²SCAN+rVV10 in our DFT code relaxed, mostly from a learned potential's proposal. Each element's binding energies are tied to one measured line, so the functionals' agreement on their size shows little, and it's their changes between members that test them. The runs have a frozen core, and on our test molecules r²SCAN's 2p shifts of Al, Si, P and S were on average 6 to 7% larger than all-electron PySCF's, by up to 0.6 eV, and some metals' were off by as large a share or more. A small shift whose initial- and final-state parts nearly cancel can be off by a larger one. A member with unlike atoms of an element gives the sort that its note names. Unless the quantity names an element, that atom can be of another element from one member to the next, as the one that binds comes first. Outside metals each face has its own zero, its vacuum level, so a change of binding energy between faces includes that of their potentials, and spectra wouldn't show it as it stands. Members can differ in their site and coverage, and their own records have the known errors."], "members": [{"member": "SiH3(NiPr2)", "note": "2p3/2 of Si in SiH3(NiPr2), bonded to 3 H and N, and to O of the surface; its sort is unchecked against measurements", "r²SCAN": 105.87, "HSE06": 105.97, "PBEsol": 105.79}, {"member": "SiH3(NSi2H6)", "note": "2p3/2 of Si in SiH3(NSi2H6), bonded to 3 H and N, and to O of the surface; its sort is unchecked against measurements", "r²SCAN": 105.7, "HSE06": 105.77, "PBEsol": 105.61}], "agreement": {"margin": 0.1, "all methods": {"on_each_member's_sign": {"agree": 2, "disagree": 0}, "on_each_pair's_order": {"agree": 1, "disagree": 0}}, "HSE06 against r²SCAN": {"on_each_member's_sign": {"agree": 2, "disagree": 0}, "on_each_pair's_order": {"agree": 1, "disagree": 0}, "mean_difference": 0.085, "mean_absolute_difference_as_percent_of_the_mean_size": 0.1, "mean_absolute_difference_in_changes_between_members_as_percent_of_their_mean_size": 17.6}, "PBEsol against r²SCAN": {"on_each_member's_sign": {"agree": 2, "disagree": 0}, "on_each_pair's_order": {"agree": 1, "disagree": 0}, "mean_difference": -0.085, "mean_absolute_difference_as_percent_of_the_mean_size": 0.1, "mean_absolute_difference_in_changes_between_members_as_percent_of_their_mean_size": 5.9}}}, {"quantity": "shift of the named atom's line from the free molecule's, in eV", "methods_and_checks": ["Plane-wave PAW DFT in VASP 6.6.1, as the difference of total energies with and without a core hole, corrected on a surface for the hole's periodic images. Each functional takes the same structure, which r²SCAN+rVV10 in our DFT code relaxed, mostly from a learned potential's proposal. Each element's binding energies are tied to one measured line, so the functionals' agreement on their size shows little, and it's their changes between members that test them. The runs have a frozen core, and on our test molecules r²SCAN's 2p shifts of Al, Si, P and S were on average 6 to 7% larger than all-electron PySCF's, by up to 0.6 eV, and some metals' were off by as large a share or more. A small shift whose initial- and final-state parts nearly cancel can be off by a larger one. A member with unlike atoms of an element gives the sort that its note names. Unless the quantity names an element, that atom can be of another element from one member to the next, as the one that binds comes first. Outside metals each face has its own zero, its vacuum level, so a change of binding energy between faces includes that of their potentials, and spectra wouldn't show it as it stands. Members can differ in their site and coverage, and their own records have the known errors."], "members": [{"member": "SiH3(NiPr2)", "note": "2p3/2 of Si in SiH3(NiPr2), bonded to 3 H and N, and to O of the surface; counted from free SiH3(NiPr2)'s Si bonded to 3 H and N; its sort is unchecked against measurements", "r²SCAN": -0.54, "HSE06": -0.47, "PBEsol": -0.59}, {"member": "SiH3(NSi2H6)", "note": "2p3/2 of Si in SiH3(NSi2H6), bonded to 3 H and N, and to O of the surface; counted from free SiH3(NSi2H6)'s Si bonded to 3 H and N; its sort is unchecked against measurements", "r²SCAN": -1.46, "HSE06": -1.39, "PBEsol": -1.5}], "agreement": {"margin": 0.1, "all methods": {"on_each_member's_sign": {"agree": 2, "disagree": 0}, "on_each_pair's_order": {"agree": 1, "disagree": 0}}, "HSE06 against r²SCAN": {"on_each_member's_sign": {"agree": 2, "disagree": 0}, "on_each_pair's_order": {"agree": 1, "disagree": 0}, "mean_difference": 0.07, "mean_absolute_difference_as_percent_of_the_mean_size": 7.0, "mean_absolute_difference_in_changes_between_members_as_percent_of_their_mean_size": 0.0}, "PBEsol against r²SCAN": {"on_each_member's_sign": {"agree": 2, "disagree": 0}, "on_each_pair's_order": {"agree": 1, "disagree": 0}, "mean_difference": -0.045, "mean_absolute_difference_as_percent_of_the_mean_size": 4.5, "mean_absolute_difference_in_changes_between_members_as_percent_of_their_mean_size": 1.1}}}, {"quantity": "N 1s binding energy from the clean face's vacuum level, in eV", "methods_and_checks": ["Plane-wave PAW DFT in VASP 6.6.1, as the difference of total energies with and without a core hole, corrected on a surface for the hole's periodic images. Each functional takes the same structure, which r²SCAN+rVV10 in our DFT code relaxed, mostly from a learned potential's proposal. Each element's binding energies are tied to one measured line, so the functionals' agreement on their size shows little, and it's their changes between members that test them. The runs have a frozen core, and on our test molecules r²SCAN's 2p shifts of Al, Si, P and S were on average 6 to 7% larger than all-electron PySCF's, by up to 0.6 eV, and some metals' were off by as large a share or more. A small shift whose initial- and final-state parts nearly cancel can be off by a larger one. A member with unlike atoms of an element gives the sort that its note names. Unless the quantity names an element, that atom can be of another element from one member to the next, as the one that binds comes first. Outside metals each face has its own zero, its vacuum level, so a change of binding energy between faces includes that of their potentials, and spectra wouldn't show it as it stands. Members can differ in their site and coverage, and their own records have the known errors."], "members": [{"member": "SiH3(NiPr2)", "note": "1s of N in SiH3(NiPr2), bonded to 2 C and Si; its sort is unchecked against measurements", "r²SCAN": 402.91, "HSE06": 402.99, "PBEsol": 403.09}, {"member": "SiH3(NSi2H6)", "note": "1s of N in SiH3(NSi2H6), bonded to 3 Si, and to Zr of the surface; its sort is unchecked against measurements", "r²SCAN": 402.39, "HSE06": 402.46, "PBEsol": 402.56}], "agreement": {"margin": 0.1, "all methods": {"on_each_member's_sign": {"agree": 2, "disagree": 0}, "on_each_pair's_order": {"agree": 1, "disagree": 0}}, "HSE06 against r²SCAN": {"on_each_member's_sign": {"agree": 2, "disagree": 0}, "on_each_pair's_order": {"agree": 1, "disagree": 0}, "mean_difference": 0.075, "mean_absolute_difference_as_percent_of_the_mean_size": 0.0, "mean_absolute_difference_in_changes_between_members_as_percent_of_their_mean_size": 1.9}, "PBEsol against r²SCAN": {"on_each_member's_sign": {"agree": 2, "disagree": 0}, "on_each_pair's_order": {"agree": 1, "disagree": 0}, "mean_difference": 0.175, "mean_absolute_difference_as_percent_of_the_mean_size": 0.0, "mean_absolute_difference_in_changes_between_members_as_percent_of_their_mean_size": 1.9}}}, {"quantity": "shift from the substrate's own line, of a surface atom that the species has changed, in eV", "methods_and_checks": ["Plane-wave PAW DFT in VASP 6.6.1, as the difference of total energies with and without a core hole, corrected on a surface for the hole's periodic images. Each functional takes the same structure, which r²SCAN+rVV10 in our DFT code relaxed, mostly from a learned potential's proposal. Each element's binding energies are tied to one measured line, so the functionals' agreement on their size shows little, and it's their changes between members that test them. The runs have a frozen core, and on our test molecules r²SCAN's 2p shifts of Al, Si, P and S were on average 6 to 7% larger than all-electron PySCF's, by up to 0.6 eV, and some metals' were off by as large a share or more. A small shift whose initial- and final-state parts nearly cancel can be off by a larger one. A member with unlike atoms of an element gives the sort that its note names. Unless the quantity names an element, that atom can be of another element from one member to the next, as the one that binds comes first. Outside metals each face has its own zero, its vacuum level, so a change of binding energy between faces includes that of their potentials, and spectra wouldn't show it as it stands. Members can differ in their site and coverage, and their own records have the known errors."], "members": [{"member": "SiH3(NiPr2)", "note": "1s of surface O bonded to 3 Zr, and to Si of the species; its sort is unchecked against measurements", "r²SCAN": 0.78, "HSE06": 0.78, "PBEsol": 0.71}, {"member": "SiH3(NSi2H6)", "note": "3d5/2 of surface Zr bonded to 6 O, and to N of the species; its sort is unchecked against measurements", "r²SCAN": -0.07, "HSE06": -0.07, "PBEsol": -0.09}], "agreement": {"margin": 0.1, "all methods": {"on_each_member's_sign": {"agree": 1, "disagree": 0, "too_close_to_tell": 1}, "on_each_pair's_order": {"agree": 1, "disagree": 0}}, "HSE06 against r²SCAN": {"on_each_member's_sign": {"agree": 1, "disagree": 0, "too_close_to_tell": 1}, "on_each_pair's_order": {"agree": 1, "disagree": 0}, "mean_difference": 0.0, "mean_absolute_difference_as_percent_of_the_mean_size": 0.0, "mean_absolute_difference_in_changes_between_members_as_percent_of_their_mean_size": 0.0}, "PBEsol against r²SCAN": {"on_each_member's_sign": {"agree": 1, "disagree": 0, "too_close_to_tell": 1}, "on_each_pair's_order": {"agree": 1, "disagree": 0}, "mean_difference": -0.045, "mean_absolute_difference_as_percent_of_the_mean_size": 10.6, "mean_absolute_difference_in_changes_between_members_as_percent_of_their_mean_size": 5.9}}}]}